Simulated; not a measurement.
{"formula": "La3Mg2TaO9", "space_group": "P2_1/c", "property": "electric field gradients and quadrupole couplings", "method": {"name": "r²SCAN", "program": "dft", "known_error": "In our tests on 74 crystals, 83 quadrupole couplings of various elements lay typically 10% from the measured ones, and within 25% four times in five, though small ones can be far off."}, "notes": ["The gradients are for atoms at rest. Vzz is the tensor's principal value of largest size. A coupling is the size of eQVzz/h, for the isotope's tabulated quadrupole moment Q (Stone, IAEA, INDC(NDS)-0833, 2021). A site's number counts its element's sites in the structure's order.", "Spin–orbit coupling is left out, which can move the gradients at and beside Ta. In our tests it moved some heavy elements' by next to nothing, and Bi's in Bi₂Se₃ by over half.", "The remaining notes are on the crystal's structure and ground state.", "In a wide-gap oxide of Ti, V, Nb, Ta, Mo or W, the gap in r²SCAN is typically 0 to 15% below the measured edge of absorption, by our tests."], "caution": "Some of these results are doubtful; see the notes after them.", "structure": {"cell": {"a": 7.974, "b": 5.685, "c": 18.591, "beta": 115.35}, "sites": [["La", "4e", 0.0808, 0.0324, 0.8404], ["La", "4e", 0.2338, 0.5467, 0.0034], ["La", "4e", 0.3909, 0.0415, 0.1551], ["Mg", "2a", 0, 0, 0], ["Mg", "2b", 0.5, 0, 0], ["Mg", "4e", 0.1692, 0.5048, 0.1698], ["Ta", "4e", 0.334, 0.5, 0.8325], ["O", "4e", 0.1139, 0.2031, 0.5717], ["O", "4e", 0.1194, 0.0216, 0.3606], ["O", "4e", 0.1359, 0.7048, 0.6002], ["O", "4e", 0.1957, 0.2034, 0.2384], ["O", "4e", 0.2178, 0.7175, 0.2677], ["O", "4e", 0.2288, 0.5309, 0.4757], ["O", "4e", 0.4416, 0.2155, 0.8993], ["O", "4e", 0.4567, 0.0177, 0.6982], ["O", "4e", 0.4763, 0.7008, 0.9261]], "relaxed_in": "r²SCAN", "starting_structure": "a calculated one from the Materials Project"}, "values": {"sites": {"La1": {"Vzz_1e21_V_per_m2": -13.6, "asymmetry": 0.58, "Vzz_axis": "at 39° to its shortest bond (to O)", "isotope": "139La", "quadrupole_coupling_size_MHz": 67.9, "highest_NQR_line_MHz": 14.0}, "La2": {"Vzz_1e21_V_per_m2": -15.2, "asymmetry": 0.31, "Vzz_axis": "at 32° to its shortest bond (to O)", "isotope": "139La", "quadrupole_coupling_size_MHz": 75.7, "highest_NQR_line_MHz": 16.1}, "La3": {"Vzz_1e21_V_per_m2": -7.52, "asymmetry": 0.72, "Vzz_axis": "at 22° to its shortest bond (to O)", "isotope": "139La", "quadrupole_coupling_size_MHz": 37.4, "highest_NQR_line_MHz": 7.58}, "Mg1": {"Vzz_1e21_V_per_m2": 0.41, "asymmetry": 0.22, "isotope": "25Mg", "quadrupole_coupling_size_MHz": 1.97, "highest_NQR_line_MHz": 0.584}, "Mg2": {"Vzz_1e21_V_per_m2": -2.07, "asymmetry": 0.22, "isotope": "25Mg", "quadrupole_coupling_size_MHz": 9.95, "highest_NQR_line_MHz": 2.96}, "Mg3": {"Vzz_1e21_V_per_m2": 1.04, "asymmetry": 0.07, "isotope": "25Mg", "quadrupole_coupling_size_MHz": 5.0, "highest_NQR_line_MHz": 1.5}, "Ta": {"Vzz_1e21_V_per_m2": -2.69, "asymmetry": 0.75, "isotope": "181Ta", "quadrupole_coupling_size_MHz": 206, "highest_NQR_line_MHz": 41.6}, "O1": {"Vzz_1e21_V_per_m2": 1.67, "asymmetry": 0.1, "isotope": "17O", "quadrupole_coupling_size_MHz": 1.04, "highest_NQR_line_MHz": 0.31}, "O2": {"Vzz_1e21_V_per_m2": 1.05, "asymmetry": 0.8, "isotope": "17O", "quadrupole_coupling_size_MHz": 0.652, "highest_NQR_line_MHz": 0.178}, "O3": {"Vzz_1e21_V_per_m2": 1.72, "asymmetry": 0.43, "isotope": "17O", "quadrupole_coupling_size_MHz": 1.07, "highest_NQR_line_MHz": 0.309}, "O4": {"Vzz_1e21_V_per_m2": 1.47, "asymmetry": 0.53, "isotope": "17O", "quadrupole_coupling_size_MHz": 0.91, "highest_NQR_line_MHz": 0.26}, "O5": {"Vzz_1e21_V_per_m2": 1.24, "asymmetry": 0.66, "isotope": "17O", "quadrupole_coupling_size_MHz": 0.768, "highest_NQR_line_MHz": 0.215}, "O6": {"Vzz_1e21_V_per_m2": 0.55, "asymmetry": 0.37, "isotope": "17O", "quadrupole_coupling_size_MHz": 0.338, "highest_NQR_line_MHz": 0.099}, "O7": {"Vzz_1e21_V_per_m2": 1.36, "asymmetry": 0.63, "isotope": "17O", "quadrupole_coupling_size_MHz": 0.844, "highest_NQR_line_MHz": 0.237}, "O8": {"Vzz_1e21_V_per_m2": 0.58, "asymmetry": 0.88, "isotope": "17O", "quadrupole_coupling_size_MHz": 0.361, "highest_NQR_line_MHz": 0.097}, "O9": {"Vzz_1e21_V_per_m2": 1.32, "asymmetry": 0.35, "isotope": "17O", "quadrupole_coupling_size_MHz": 0.816, "highest_NQR_line_MHz": 0.239}}}, "ground_state": {"method": "r²SCAN", "program": "dft", "energy_above_hull_meV_per_atom": 0, "magnetic_order": "none"}, "notes_on_the_results": {"notes": ["Where the asymmetry is near 1, Vzz's sign and axis say little."]}, "run_times": {"this_property": ["r²SCAN single point with electric field gradients (60 atoms, 60 k-points): 29 s on 16 vCPUs (Intel Xeon)."]}}